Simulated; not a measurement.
{"formula": "MgGa2S4", "space_group": "C2/c", "property": "band gap", "method": {"name": "HSE06, without phonons or spin–orbit coupling, but for the values that name the coupling", "program": "our DFT code", "known_error": "In our tests on 150 semiconductors to which it gave 1 to 4 eV, HSE06 missed the measured gap by 0.3 eV on average, and was up to about 1 eV too narrow in ionic ones."}, "caution": "The crystal's structure or ground state is in some doubt; see the notes after the results.", "structure": {"cell": {"a": 12.861, "b": 22.63, "c": 6.411, "beta": 108.52}, "sites": [["Mg", "4e", 0, 0.044, 0.25], ["Mg", "4e", 0, 0.2188, 0.25], ["Mg", "4e", 0, 0.8699, 0.25], ["Ga", "8f", 0.1859, 0.2996, 0.8546], ["Ga", "8f", 0.2107, 0.3748, 0.3838], ["Ga", "8f", 0.215, 0.4597, 0.8849], ["S", "8f", 0.1061, 0.0442, 0.9802], ["S", "8f", 0.1078, 0.1325, 0.4803], ["S", "8f", 0.117, 0.3025, 0.4894], ["S", "8f", 0.1281, 0.217, 0.9959], ["S", "8f", 0.13, 0.3821, 0.0029], ["S", "8f", 0.1384, 0.4594, 0.5022]], "relaxed_in": "r²SCAN", "starting_structure": "a calculated one from the Materials Project"}, "values": {"band_gap_eV": 3.22, "gap_type": "direct", "valence_top_at": "Γ", "conduction_bottom_at": "Γ", "least_direct_gap_eV": 3.22, "band_gap_with_spin_orbit_eV": 3.22}, "ground_state": {"method": "r²SCAN", "program": "our DFT code", "energy_above_hull_meV_per_atom": 0, "band_gap_eV": 2.65, "magnetic_order": "none"}, "notes_on_the_results": {"notes": ["Spin–orbit coupling doesn't change the gap in r²SCAN on this structure, and so is taken not to change HSE06's.", "The remaining notes are on the crystal's structure and ground state.", "Only estimates put some other structures of this formula higher, so one may still be lower. They rest partly on a stored DFT result in ABINIT's r²SCAN, shifted by a fit to the scale of our DFT code's r²SCAN, and partly on a structure that a learned potential relaxed, and DFT didn't."]}, "run_times": {"this_property": ["Our DFT code, HSE06 single point with band energies (42 atoms, 10 k-points, bands at 5 k-points): 54 s on 32 vCPUs (AMD EPYC).", "Our DFT code, r²SCAN+SOC single point with band energies (42 atoms, 12 k-points, with a search for the band edges over many further k-points): 61 s on 16 vCPUs (AMD EPYC).", "Together these used 45 vCPU-minutes.", "Of these, the runs added for a study of the band edges with spin–orbit coupling (methods run: r²SCAN+SOC) used 16 vCPU-minutes.", "A calculation may also rest on runs that weren't added for it."]}}